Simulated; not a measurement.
{"formula": "LuCrO4", "space_group": "I4_122", "property": "phonon spectrum", "method": {"name": "harmonic phonons by finite displacements in r²SCAN+U", "program": "The DFT code for the forces and phonopy 4.13 for the dynamical matrices, with our own scripts for the force constants, their interpolation and the sums", "known_error": "In our tests of r²SCAN on magnetic insulators, mostly with a U, the highest optical frequency at Γ, without any longitudinal shift, was typically 1% from the measured one and at worst 35% (17 crystals), and the entropy, which lacks the spins' part, up to 22% too low (4). Those tests had phonopy's usual interpolation, and not this one, which hasn't been tested against measurement. It's least sure for the softest sound waves, which it can make too stiff or too soft, and so for the displacements, above all in layers, chains or molecules."}, "notes": ["The force constants are from frozen waves at 4 distinct wavevectors, on a superlattice that is at least 11 Å across.", "The LO–TO splitting is from Born charges and ε∞ found by perturbation theory with PBEsol+U, on the crystal as relaxed in PBEsol+U, with a U of 2.8 eV on Cr, so the longitudinal modes and the highest frequency are less sure than the rest.", "The sums over the modes are given whether or not the crystal survives to each temperature, and leave out anharmonicity, thermal expansion and the spins' part.", "An instability between the calculated wavevectors could be missed, as could a weak one to a uniform strain.", "The Debye temperature is that of a Debye spectrum with the same mean frequency, and can lie far from the usual one, which rests on the sound waves.", "Wavevectors q are in the reciprocal axes of the conventional cell.", "The remaining notes are on the crystal's structure and ground state.", "r²SCAN+U can choose the wrong magnetic order, or give one to a crystal that really has none.", "With a U, an order of the d orbitals can distort a crystal far more than it really does."], "caution": "Some of these results are doubtful; see the notes after them.", "values": {"has_imaginary_modes": false, "highest_frequency_cm-1": 947, "optical_frequencies_at_gamma_cm-1": [93, 109, 109, 115, 156, 156, 168, 182, 182, 193, 232, 251, 251, 263, 263, 268, 309, 309, 325, 381, 382, 393, 393, 418, 444, 777, 777, 794, 800, 818, 868, 868, 901], "frequencies_at_zone_boundary_cm-1": {"q = (0, 0, 1)": [54, 57, 94, 94, 107, 122, 167, 168, 193, 193, 196, 197, 230, 230, 259, 264, 266, 266, 268, 275, 281, 302, 370, 381, 394, 394, 412, 412, 744, 811, 811, 825, 833, 888, 888, 895], "q = (1/2, 0, 1/2)": [72, 91, 102, 111, 130, 131, 135, 154, 163, 163, 195, 203, 229, 244, 252, 253, 266, 274, 290, 301, 323, 324, 348, 361, 383, 400, 421, 445, 764, 777, 804, 808, 840, 844, 888, 947], "q = (1/2, 1/2, 0)": [75, 75, 105, 107, 126, 134, 157, 163, 175, 175, 185, 189, 204, 207, 238, 259, 262, 270, 286, 295, 326, 340, 340, 342, 413, 413, 419, 432, 773, 803, 806, 816, 816, 870, 881, 927]}, "dispersion_cm-1": {"(ζ, 0, 0)": {"ζ = 0": [0, 0, 0, 93, 109, 110, 115, 156, 157, 168, 182, 193, 211, 232, 251, 251, 263, 268, 276, 309, 309, 325, 381, 382, 393, 395, 418, 444, 777, 794, 800, 818, 833, 868, 890, 901], "ζ = 1/2*": [43, 64, 97, 110, 119, 122, 142, 159, 176, 178, 189, 195, 200, 236, 241, 253, 255, 272, 273, 301, 306, 336, 338, 385, 399, 404, 416, 434, 767, 798, 815, 816, 831, 862, 882, 919], "ζ = 1": [54, 57, 94, 94, 107, 122, 167, 168, 193, 193, 196, 197, 230, 230, 259, 264, 266, 266, 268, 275, 281, 302, 370, 381, 394, 394, 412, 412, 744, 811, 811, 825, 833, 888, 888, 895]}, "(ζ, ζ, 0)": {"ζ = 0": [0, 0, 0, 93, 109, 110, 115, 156, 157, 168, 182, 193, 211, 232, 251, 251, 263, 268, 276, 309, 309, 325, 381, 382, 393, 395, 418, 444, 777, 794, 800, 818, 833, 868, 890, 901], "ζ = 1/4*": [47, 54, 84, 108, 109, 122, 123, 161, 167, 179, 181, 188, 204, 235, 241, 251, 254, 281, 284, 302, 308, 322, 361, 376, 398, 405, 417, 442, 775, 797, 799, 816, 839, 869, 871, 920], "ζ = 1/2": [75, 75, 105, 107, 126, 134, 157, 163, 175, 175, 185, 189, 204, 207, 238, 259, 262, 270, 286, 295, 326, 340, 340, 342, 413, 413, 419, 432, 773, 803, 806, 816, 816, 870, 881, 927]}, "(0, 0, ζ)": {"ζ = 0": [0, 0, 0, 93, 109, 109, 115, 156, 156, 182, 182, 193, 232, 251, 251, 263, 263, 268, 277, 309, 309, 325, 381, 393, 393, 402, 418, 444, 777, 777, 800, 818, 868, 868, 892, 901], "ζ = 1/2*": [70, 71, 87, 91, 120, 131, 140, 148, 150, 193, 195, 211, 214, 248, 249, 255, 261, 296, 301, 305, 315, 322, 341, 357, 361, 409, 417, 450, 767, 784, 796, 826, 833, 858, 876, 946], "ζ = 1": [54, 57, 94, 94, 107, 122, 167, 168, 193, 193, 196, 197, 230, 230, 259, 264, 266, 266, 268, 275, 281, 302, 370, 381, 394, 394, 412, 412, 744, 811, 811, 825, 833, 888, 888, 895]}}, "density_of_states": {"bin_width_cm-1": 50, "percent_of_modes": [1, 6, 13, 12, 9, 14, 8, 7, 9, 0, 0, 0, 0, 0, 0, 7, 8, 5, 3]}, "mean_frequency_cm-1": 372, "mean_frequency_by_element_cm-1": {"Lu": 125, "Cr": 404, "O": 426}, "debye_temperature_of_the_mean_frequency_K": 714, "widest_gap_cm-1": 292, "branch_groups": [{"branches": 28, "range_cm-1": [0, 452], "kinetic_energy_percent": {"O": 63, "Lu": 21, "Cr": 16}}, {"branches": 8, "range_cm-1": [744, 947], "kinetic_energy_percent": {"O": 80, "Cr": 20}}], "zero_point_energy_meV_per_atom": 69.2, "vibrational_free_energy_meV_per_atom": {"50 K": 69, "100 K": 67, "200 K": 57, "298 K": 40, "600 K": -50, "1000 K": -223}, "vibrational_entropy_J_per_K_mol_atoms": {"50 K": 1.4, "100 K": 5.4, "200 K": 13.8, "298 K": 20.7, "600 K": 35.4, "1000 K": 47.4}, "isochoric_heat_capacity_J_per_K_mol_atoms": {"50 K": 3.2, "100 K": 8.8, "200 K": 15.4, "298 K": 18.8, "600 K": 22.8, "1000 K": 24.1}, "isochoric_specific_heat_at_298_K_J_per_g_K": 0.387, "mean_on_site_force_constant_N_per_m": {"Lu": 199, "Cr": 729, "O": 235}, "rms_displacement_along_one_axis_at_298_K_Å": {"Lu": 0.068, "Cr": 0.065, "O": 0.093}, "rms_displacement_along_one_axis_at_0_K_Å": {"Lu": 0.03, "Cr": 0.036, "O": 0.06}, "rms_displacement_by_axis_at_298_K_Å": {"Lu": {"c": 0.063, "perpendicular to c": 0.07}, "Cr": {"c": 0.057, "perpendicular to c": 0.068}, "O": {"c": 0.083, "perpendicular to c": 0.098}}}, "structure": {"cell": {"a": 7.002, "c": 6.172}, "sites": [["Lu", "4a", 0, 0, 0], ["Cr", "4b", 0, 0, 0.5], ["O", "16g", 0.0044, 0.6856, 0.9259]], "relaxed_in": "r²SCAN+U (U = 1 eV on Cr)", "starting_structure": "a measured one from the Crystallography Open Database"}, "ground_state": {"method": "r²SCAN+U", "program": "dft", "energy_above_hull_meV_per_atom": 0, "magnetic_order": "ferromagnetic"}, "notes_on_the_results": {"notes": ["For the interpolation, each force constant, apart from the dipoles' part, which is summed by Ewald's method, is shared among its pair's periodic images, with weights that fall as the seventh power of their distance, and the shares are then adjusted to meet Born and Huang's conditions of rotational invariance and zero stress. That leaves the modes at the superlattice's own wavevectors as they were calculated.", "The optical frequencies at Γ are without the shift of the longitudinal modes, which takes none above the highest.", "The zone's boundary is listed only where a wave doubles the cell. The softest mode there has 68% of its kinetic energy on Lu, 17% on Cr and 16% on O, and moves the atoms mostly perpendicular to c.", "The forces are those of its calculated ferromagnetic order at 0 K.", "Its d or f orbitals are ordered, and how its modes split depends on which of their states the search found.", "The dispersion's lines are in the reciprocal axes of the conventional cell, and run from Γ up to the wave that doubles the primitive cell. A point with * is interpolated, which is least sure for the lowest branches, and can make a real mode imaginary, or an imaginary one real. At ζ = 0 the longitudinal modes have their shift for that direction.", "The remaining notes are on the crystal's structure and ground state.", "The crystal's structure is within 0.1 Å of space group I4_1/amd.", "The crystal's relaxation began in space group I4_1/amd with 12 atoms in the primitive cell, and didn't keep that symmetry.", "Learned potentials relaxed some other structures of this formula and put them higher, and DFT didn't calculate them, so one may still be lower.", "In our tests on oxides of tetravalent or pentavalent Cr, so narrow a gap in r²SCAN with a U was typically a quarter of HSE06's. So it may be several times too narrow, though the only one that we could set against measurement was too wide."]}, "run_times": {"this_property": ["r²SCAN+U single point (12 atoms, 360 k-points, spin-polarised): 48 s on 4 vCPUs (AMD EPYC).", "r²SCAN+U single point, 43 runs (spin-polarised): from 39 s (12 atoms, 360 k-points) to 2.8 min (24 atoms, 180 k-points) on 16 vCPUs, summing to 58 min.", "PBEsol+U single point, 5 runs (12 atoms, spin-polarised): from 7 s (32 k-points, light settings) to 22 s (256 k-points) on 4 vCPUs (AMD EPYC), summing to 59 s.", "PBEsol+U search for the lowest filling of the orbitals, 2 runs (12 atoms, 3×3×3 k-mesh, spin-polarised, light settings): 9 to 64 s each on 4 vCPUs (AMD EPYC).", "PBEsol+U relaxation (12 atoms, 5×5×5 k-mesh, spin-polarised, 7 steps): 33 s on 4 vCPUs (AMD EPYC).", "PBEsol+U relaxation (12 atoms, 256 k-points, spin-polarised, 2 steps): 11 s on 16 vCPUs (Intel Xeon).", "PBEsol+U single point with band energies (12 atoms, 256 k-points, bands at 96 k-points, spin-polarised): 14 s on 16 vCPUs (AMD EPYC).", "PBEsol+U single point with band energies, 2 runs (12 atoms, 256 k-points, spin-polarised): 23 s (bands at 10 k-points) and 29 s (bands at 39 k-points) on 4 vCPUs (AMD EPYC).", "PBEsol+U DFPT permittivity and Born charges with their ground state (12 atoms, 256 k-points, further k-points of its own for the field's response, spin-polarised): 46 s on 16 vCPUs (AMD EPYC).", "phonopy, phonon spectrum and thermal properties from given force constants (12 atoms): 3 s on 4 vCPUs (AMD EPYC).", "phonopy, phonon spectrum and thermal properties from given force constants (12 atoms): 13 s on 1 vCPU (Intel Xeon).", "phonopy, phonon density of states from given force constants (12 atoms): 4 s on 1 vCPU (Intel Xeon).", "phonopy, phonon dispersion from given force constants (12 atoms): 1 s on 1 vCPU (Intel Xeon).", "Together these used 16 vCPU-hours."]}}